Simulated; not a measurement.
{"formula": "Cd2SiAs4", "space_group": "Pnma", "property": "point defect", "of": {"defect": "As vacancy", "site": ["As", "4c", 0.1049, 0.25, 0.9625]}, "method": {"name": "HSE06 supercell at one k-point, with the atoms held where r²SCAN left them after a search in PBEsol, and corrected for its size", "program": "VASP 6.6.1, with our DFT code for the band gap and the permittivities, and pydefect 0.10.1 for the correction"}, "caution": "Some of these results are doubtful; see the notes after them.", "values": {"host_band_gap_eV": 0.77, "further_charges_may_be_stable": true}, "structure": {"cell": {"a": 7.279, "b": 7.362, "c": 12.652}, "sites": [["Cd", "8d", 0.0986, 0.0158, 0.13], ["Si", "4c", 0.4187, 0.25, 0.9195], ["As", "4c", 0.1049, 0.25, 0.9625], ["As", "4c", 0.1099, 0.25, 0.4264], ["As", "8d", 0.0389, -0.005, 0.673]], "relaxed_in": "r²SCAN", "starting_structure": "a guess, made by putting other elements into another crystal's structure, and relaxing or resizing it with learned potentials"}, "ground_state": {"method": "r²SCAN", "program": "our DFT code", "energy_above_hull_meV_per_atom": 6, "magnetic_order": "none"}, "notes_on_the_results": {"notes": ["Charges from +3 to −3 were calculated, in a supercell of 56 atoms whose images lie 10.4 Å apart. There, at one mean-value k-point, away from Γ, VASP relaxed 19 defect structures with PBEsol, and then, with r²SCAN, the best at each charge that the defect held. A relaxation stops, often at its first step in the second functional, once it is predicted to gain under 4 meV more in the first or 8 meV in the second, and that gain is counted. One that runs out of steps may have up to 50 meV left. The size correction (after Kumagai and Oba) uses a static permittivity of 15.3 to 17.7 by axis. Of three sites it is on the one that is lowest at a charge of +1, by 0.05 and 0.53 eV in PBEsol. Its other charges were started only there, and on another site its levels may differ.", "VASP then ran HSE06 on five of the defect's structures and on the perfect cell, with the atoms held. Those are the states that were stable in r²SCAN or might become so, and the hybrid hasn't tested any other charge. The valence-band top is the perfect cell's highest level, moved by r²SCAN's step from its k-point to the true top, and the gap of 0.8 eV is HSE06's by our DFT code.", "As the Fermi level rises through the gap, the defect's charge seems to go from +1 to 0, then −1, then −2. (+1/0) lies 0.27 eV above the valence-band top and 0.51 eV below the conduction-band bottom. (0/−1) lies 0.41 eV above the valence-band top and 0.36 eV below the conduction-band bottom. (−1/−2) lies 0.63 eV above the valence-band top and 0.15 eV below the conduction-band bottom.", "Counting from the valence-band top, the study from r²SCAN's energies, in the same gap, has (+1/0) at 0.10 eV; (0/−1) at 0.25 eV; (−1/−2) at 0.49 eV; (−2/−3) at 0.71 eV.", "At a charge of +1, its nearest Si (at first 2.35 Å away) moves about 0.35 Å inwards, and its 4 nearest Cd (at first 2.73 Å away) move by up to 0.3 Å outwards. At a charge of 0, with one unpaired electron and 49% of the atoms' spin on two Cd and one Si, its nearest Si (at first 2.35 Å away) moves about 0.3 Å inwards, and its 4 nearest Cd (at first 2.73 Å away) move by up to 0.3 Å outwards and 0.3 Å inwards. At a charge of −1, its nearest Si (at first 2.35 Å away) moves about 0.1 Å inwards, and its 4 nearest Cd (at first 2.73 Å away) move about 0.35 Å inwards. At a charge of −2, with one unpaired electron and 45% of the atoms' spin on two Cd and one Si, its nearest Si (at first 2.35 Å away) moves about 0.15 Å inwards, and its 4 nearest Cd (at first 2.73 Å away) move about 0.4 Å inwards.", "That near the conduction-band bottom, and at so high a charge, (−1/−2) may not lie in the gap at all, given the error of the correction for the cell's size.", "The study in r²SCAN has these doubts, which the hybrid hasn't tested. A separate search, for the crystal's doping limits, found this defect lower, with a formation energy at the valence-band top of 2.10 eV at a charge of −1, though perhaps on another site. So a stable charge or a level may be missing or wrong here.", "The charges 0 and −1 are stable by 0.11 eV at most, which is within this method's error, so they may not all be stable.", "The remaining notes are on the crystal's structure and ground state.", "At its size, the gap in r²SCAN is typically 20 to 40% too narrow, by our tests, and can be under half the real one."], "on_the_method": {"known_error": "This sort of defect wasn't checked systematically, but donors' levels deeper than 0.1 eV were 0.3 eV from measured ones on average, and anion vacancies' 0.5 eV."}}, "run_times": {"this_property": ["Our DFT code, r²SCAN single point (28 atoms, 18 k-points): 19 s on 4 vCPUs (Intel Xeon).", "Our DFT code, HSE06 single point with band energies (28 atoms, 24 k-points, bands at 4 k-points): 5.4 min on 32 vCPUs (Intel Xeon).", "Our DFT code, r²SCAN single point with band energies (28 atoms, 32 k-points, bands at 4 k-points): 17 s on 16 vCPUs (Intel Xeon).", "Our DFT code, r²SCAN DFPT Γ-point phonons, permittivity and Born charges with their ground state (28 atoms, 36 k-points, 144-point k-mesh for the density and further k-points of its own for the field's response): 10 min on 16 vCPUs (Intel Xeon).", "pydefect, finite-size charge corrections, 25 runs: 2 to 3 s each on 4 vCPUs, summing to 60 s.", "Its runs, timed or not, include those on the perfect crystal, and the semilocal search for the defect's structures."]}}